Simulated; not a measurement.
{"formula": "GeSeS", "space_group": "Pmm2", "property": "Bader charges", "method": {"name": "r²SCAN+rVV10, with Bader's analysis of the density", "program": "our DFT code", "known_error": "In our tests on over 100 crystals, our DFT code's and VASP's mean charges of an element differed by 0.01 e in the median, and by about 0.3 e at most, in perchlorates, where our DFT code's match a calculation with all the electrons."}, "notes": ["A Bader charge is not an oxidation state: in a salt it's usually smaller, and in an alloy it also counts how the atoms share the space.", "Our own script averages the atoms' charges, and gives any maximum of the density on a bond between two like atoms of a non-metal or metalloid to those atoms."], "caution": "The crystal's structure or ground state is in some doubt; see the notes after the results.", "structure": {"cell": {"a": 3.516, "b": 3.622, "c": 5.722}, "sites": [["Ge", "1a", 0, 0, 0], ["Se", "1b", 0, 0.5, 0.265], ["S", "1c", 0.5, 0, 0.7538]], "relaxed_in": "r²SCAN+rVV10", "starting_structure": "a calculated one from the Alexandria database"}, "values": {"mean_charges_e": {"Ge": 1.21, "Se": -0.5, "S": -0.71}, "mean_basin_volumes_Å3": {"Ge": 14.2, "Se": 30.3, "S": 28.4}}, "ground_state": {"method": "r²SCAN+rVV10", "program": "our DFT code", "energy_above_hull_meV_per_atom": 50, "magnetic_order": "none"}, "notes_on_the_results": {"notes": ["The remaining notes are on the crystal's structure and ground state.", "The crystal's relaxation began in space group P1 with 3 atoms in the primitive cell, and ended within 0.03 Å of the higher symmetry of space group Pmm2.", "In r²SCAN+rVV10, a gap as narrow as this crystal's is often half the real one, or less."]}, "run_times": {"this_property": ["Our DFT code, r²SCAN+rVV10 single point with Bader charges (3 atoms, 480 k-points): 13 s on 4 vCPUs (AMD EPYC)."]}}